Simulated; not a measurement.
{"formula": "MgGa2S4", "space_group": "I-4", "property": "orbital make-up of the electronic states", "method": {"name": "r²SCAN, with Löwdin's projections of the states", "program": "our DFT code", "known_error": "In our tests on 61 crystals, our DFT code and VASP agreed within 0.05 eV on a centre and 1 point on a share nine times in ten, but another choice of orbitals often changes a share by 10 to 60% of itself, and typically moves a centre by 0.1 eV, or by 0.3 for an early metal's d and 0.7 for a metal's p."}, "notes": ["Our DFT code projects the states on free atoms' orbitals, made orthogonal by Löwdin's method, and our own script averages over energy, so counts and shares are approximate.", "A shell's centre is the mean energy of the middle 80% of its filled states, over all its element's atoms, and its marks are the means around their 10% and 90% points. Its count includes its share of the bonds, so a formally empty shell has one too.", "Energies are from the valence-band top, and states are counted down to −17 eV. A shell may have gaps between its marks, so its centre is a mean and needn't be a level. Weight in a distant band can pull a mark far out, and the centre too.", "The shares of the highest filled and the lowest empty state are means over any states that are degenerate with them. Those within 0.3 eV can differ, since a flatter band nearby can outweigh that state.", "The remaining notes are on the crystal's structure and ground state.", "The gap in r²SCAN is typically 20 to 30% too narrow, by our tests."], "caution": "Some of these results are doubtful; see the notes after them.", "structure": {"cell": {"a": 5.519, "c": 10.216}, "sites": [["Mg", "2a", 0, 0, 0], ["Ga", "2b", 0, 0, 0.5], ["Ga", "2c", 0, 0.5, 0.25], ["S", "8g", 0.2345, 0.239, 0.3682]], "relaxed_in": "r²SCAN", "starting_structure": "a calculated one from the Alexandria database"}, "values": {"filled_shells": {"Ga 4s": {"electrons_per_atom": 0.9, "centre_eV": -7.18, "lower_mark_eV": -12.8, "upper_mark_eV": -4.2}, "Ga 4p": {"electrons_per_atom": 1.7, "centre_eV": null, "lower_mark_eV": null, "upper_mark_eV": -1.5}, "S 3p": {"electrons_per_atom": 4.8, "centre_eV": -1.88, "lower_mark_eV": -4.7, "upper_mark_eV": -0.3}}, "shares_within_0.3_eV_of_the_valence_band_top_percent": {"S 3p": 95, "Ga 4p": 1, "the rest": 3}, "shares_within_0.3_eV_of_the_conduction_band_bottom_percent": {"Ga 4s": 34, "S 3p": 21, "Ga 4p": 1, "the rest": 44}, "shares_of_the_highest_filled_state_percent": {"S 3p": 96, "Ga 4p": 1, "the rest": 3}, "shares_of_the_lowest_empty_state_percent": {"Ga 4s": 34, "S 3p": 17, "the rest": 49}}, "ground_state": {"method": "r²SCAN", "program": "our DFT code", "energy_above_hull_meV_per_atom": 6, "magnetic_order": "none"}, "notes_on_the_results": {"notes": ["Part of Ga 4p lies far down, among the s bands, which pull its lower mark down to −12.1 eV, and can pull its centre too, which comes out at −5.62 eV, so neither is given as a value.", "The rest of the states lies in shells that aren't named, such as most elements' outer s, or in no orbital, as between the atoms. At the conduction-band bottom it is so large that the named shells are a poor description. Most metals' empty p shells aren't projected on, so their neighbours' counts and shares take in part of that weight.", "The remaining notes are on the crystal's structure and ground state.", "The crystal lies 6 meV per atom above another structure of this formula, one from the Materials Project in space group C2/c."]}, "run_times": {"this_property": ["Our DFT code, r²SCAN single point with density of states (7 atoms, 5×5×5 k-mesh, 12×12×12 k-mesh for the density of states): 17 s on 16 vCPUs (AMD EPYC)."]}}